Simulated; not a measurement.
{"material": "ZrGa on InGaAs₂(001)", "family": "metallic compounds on III–V and II–VI semiconductors", "design": {"semiconductor": "InGaAs2", "face": "(001)", "contact": "ZrGa"}, "name": "ZrGa on InGaAs₂(001)", "semiconductor": "InGaAs2", "semiconductor_face": "(001)", "contact": "ZrGa", "contact_structure": "relaxed from COD 1522708", "contact_space_group": "I4_1/amd", "spin": "none, so any magnetic order is left out", "terminating_element": null, "segregated_element": null, "method": "Periodic cells of alternating semiconductor and contact, each with two interfaces and its own orientation of the contact, which takes the strain. The learned potential PET-MAD chose each cell's endings and arrangement. Our DFT code then relaxed all but the semiconductor's middle in r²SCAN (with that build's own PAW datasets, at 480 eV). That build's own runs of the bulk crystals set its energies and levels against tables of the crystals' lattices, energies of formation and HSE06 band edges. Those tables and the comparison with measurements were made beforehand, with older builds of our DFT code. A barrier joins r²SCAN's Fermi level to the bulk's HSE06 band edges through the electrostatic potential in that middle, with spin–orbit coupling in the valence edge. It and the interface energy are means of the cell's two interfaces. The interface energy is against the bulk semiconductor and the strained contact, whose strain energy is the learned potential's, at the chemical potentials given, which are in the middle of any range that is left free, and against the pure element for any added atoms. That with no reservoir has each cell at the potentials that favour it least, of those that the two crystals allow with the difference between the two mixed elements held as given. A relaxation has settled once its forces are under 0.12 eV/Å and the next step promises under 0.03 eV, or once they are under 0.35 eV/Å and two steps have gained under 0.03 eV.", "check_against_measurements": {"summary": "This method failed its comparison with measurements on such contacts. Against 47 published barriers of cleanly laid contacts on III–V crystals, nearly all pure metals and two on an antimony-covered face, it was 0.30 eV off (root mean square), and 0.19 eV too low on average. The difference between two contacts on one crystal was 0.22 eV off, which is worse than the 0.17 eV of predicting none, though the difference between two semiconductors under one metal did beat that. These compounds, the ordered alloys and interface energies are unchecked. So these values are this method's, and aren't known to be a real contact's.", "properties": {}}, "notes": ["arsenic's chemical potential is against its layers as r²SCAN relaxed them, which lie much further apart than in grey arsenic", "every interface is clean and at 0 K; the search lets the outer 3 to 4 Å of each crystal mix, which for a reactive metal can take up most or all of the contact, as that may be only 11 Å thick", "the search is short and can miss the lowest arrangement, and the barriers have no image lowering or band bending", "the k-mesh is shifted to leave out the zone's centre, so states at a band's very edge aren't sampled; a negative barrier means that the Fermi level lies in the band, and its size is rough", "VASP supplied the band edges' small steps from the k-mesh to the true extrema, and the spin–orbit shift", "the two mixed elements' chemical potentials differ as the energies of formation of InAs and GaAs do, or as nearly as the contact allows", "InGaAs₂ is an ordered crystal, which stands for the alloy with equal parts"], "caution": "Some of these results are doubtful; see the notes after them.", "electron_barrier_eV": 0.12, "hole_barrier_eV": 0.4, "hse06_band_gap_eV": 0.52, "interface_energy_J_per_m2": -0.64, "interface_energy_with_no_reservoir_J_per_m2": 0.04, "values_are": "means over the cells", "cells_without_a_result": 0, "barrier_standard_error_eV": 0.14, "barrier_standard_error_is": "from the 0.14 eV by which such a contact's cells usually scatter", "chemical_potentials_against_the_elements_eV": {"In": -0.36, "Ga": -0.49, "As": -0.36, "Zr": -0.97}, "cells": [{"contact_face": "(001)", "contact_strains_percent": [-4.1, -4.1], "area_angstrom2": 69.0, "formula": "As38Ga36In16Zr30", "electron_barrier_eV": 0.12, "hole_barrier_eV": 0.4, "interface_energy_J_per_m2": -0.64, "rough_electron_barriers_at_the_semiconductors_upper_and_lower_faces_from_the_field_in_its_middle_eV": [0.06, 0.18], "k_mesh": [4, 4, 1], "largest_force_eV_per_angstrom": 0.048, "relaxation_settled": true, "thickest_mixed_layer_angstrom": 0.0, "contact_atoms": 50, "contact_atoms_over_3.6_angstrom_from_the_semiconductors": 30, "structure_from_the_learned_potential": {"lattice_angstrom": [[8.308, -0.0, 0.0], [-0.0, 8.308, 0.0], [-0.824, 1.707, 38.981]], "species": ["Ga", "Ga", "Ga", "Ga", "Ga", "Zr", "Zr", "Zr", "Zr", "Zr", "Zr", "Zr", "Zr", "Zr", "Zr", "As", "As", "As", "As", "As", "In", "In", "In", "In", "As", "As", "As", "As", "Ga", "Ga", "Ga", "Ga", "As", "As", "As", "As", "In", "In", "In", "In", "As", "As", "As", "As", "Ga", "Ga", "Ga", "Ga", "As", "As", "As", "As", "In", "In", "In", "In", "As", "As", "As", "As", "Ga", "Ga", "Ga", "Ga", "As", "As", "As", "As", "In", "In", "In", "In", "As", "As", "As", "As", "Ga", "Ga", "Ga", "Ga", "As", "As", "As", "As", "As", "Zr", "Zr", "Zr", "Zr", "Zr", "Zr", "Zr", "Zr", "Zr", "Zr", "Ga", "Ga", "Ga", "Ga", "Ga", "Ga", "Ga", "Ga", "Ga", "Ga", "Zr", "Zr", "Zr", "Zr", "Zr", "Zr", "Zr", "Zr", "Zr", "Zr", "Ga", "Ga", "Ga", "Ga", "Ga"], "cartesian_positions_angstrom": [[5.381, 1.68, -16.056], [7.06, 6.643, -16.059], [3.735, 4.985, -16.057], [0.396, 3.338, -16.057], [2.065, 8.315, -16.016], [4.563, 7.483, -15.339], [7.876, 0.84, -15.338], [2.881, 2.501, -15.296], [1.249, 5.823, -15.296], [6.22, 4.162, -15.268], [5.387, 1.678, -13.25], [7.058, 6.652, -13.251], [3.74, 5.008, -13.264], [0.396, 3.324, -13.263], [2.07, 8.318, -13.123], [4.572, 7.503, -12.586], [7.874, 0.828, -12.585], [2.911, 2.558, -12.501], [1.226, 5.773, -12.495], [6.222, 4.166, -12.399], [6.289, 6.421, -10.352], [6.189, 1.92, -10.346], [2.096, 1.466, -10.122], [2.057, 6.857, -10.116], [4.202, 6.224, -8.73], [-0.038, 2.099, -8.72], [4.171, 2.054, -8.632], [8.292, 6.264, -8.626], [-0.027, 0.031, -7.269], [8.324, 4.167, -7.299], [4.184, -0.024, -7.274], [4.143, 4.158, -7.308], [6.232, 8.309, -5.899], [6.232, 4.155, -5.943], [2.08, 0.0, -5.934], [2.082, 4.154, -5.932], [6.231, 6.231, -4.323], [6.231, 2.077, -4.323], [2.077, 6.231, -4.323], [2.077, 2.077, -4.323], [-0.0, 6.231, -2.726], [8.308, 2.077, -2.726], [4.154, 6.231, -2.726], [4.154, 2.077, -2.726], [0.0, 0.0, -1.363], [8.308, 4.154, -1.363], [4.154, -0.0, -1.363], [4.154, 4.154, -1.363], [6.231, 8.308, 0.0], [6.231, 4.154, 0.0], [2.077, -0.0, 0.0], [2.077, 4.154, 0.0], [6.231, 6.231, 1.597], [6.231, 2.077, 1.597], [2.077, 6.231, 1.597], [2.077, 2.077, 1.597], [-0.0, 6.231, 3.195], [8.308, 2.077, 3.195], [4.154, 6.231, 3.195], [4.154, 2.077, 3.195], [0.0, 0.0, 4.557], [8.308, 4.154, 4.557], [4.154, -0.0, 4.557], [4.154, 4.154, 4.557], [6.235, 8.301, 5.943], [6.232, 4.151, 5.885], [2.075, -0.013, 5.923], [2.076, 4.153, 5.973], [6.305, 2.114, 7.497], [6.149, 6.183, 7.507], [2.156, 2.035, 7.542], [1.993, 6.259, 7.567], [4.258, 2.186, 9.121], [8.188, 6.109, 9.16], [0.071, 1.96, 9.18], [4.085, 6.333, 9.193], [4.868, 0.119, 10.352], [7.566, 8.198, 10.363], [8.265, 3.986, 10.581], [4.245, 4.29, 10.581], [2.072, 4.2, 12.319], [3.691, 0.866, 12.517], [0.461, 7.531, 12.523], [7.036, 2.564, 12.569], [5.42, 5.835, 12.59], [6.229, 0.044, 13.116], [4.554, 3.354, 13.242], [2.907, 6.678, 13.247], [7.902, 5.047, 13.247], [1.245, 1.715, 13.253], [2.071, 4.2, 15.237], [3.736, 0.857, 15.3], [0.409, 7.545, 15.302], [7.066, 2.551, 15.327], [5.39, 5.854, 15.336], [6.228, 0.05, 16.013], [4.552, 3.359, 16.049], [2.892, 6.683, 16.05], [7.903, 5.044, 16.051], [1.253, 1.72, 16.053], [2.074, 0.047, 17.67], [7.061, 6.703, 17.667], [3.722, 5.021, 17.67], [0.422, 3.38, 17.674], [5.394, 1.701, 17.669], [2.904, 2.532, 18.466], [7.889, 0.885, 18.451], [4.567, 7.517, 18.448], [1.242, 5.869, 18.465], [6.226, 4.202, 18.45], [2.079, 0.049, 20.527], [7.064, 6.696, 20.513], [3.728, 5.031, 20.515], [0.407, 3.372, 20.528], [5.397, 1.709, 20.521], [2.897, 2.542, 21.313], [7.898, 0.878, 21.308], [4.574, 7.516, 21.3], [1.242, 5.866, 21.313], [6.22, 4.212, 21.3]]}, "structure_relaxed_in_r2scan": {"lattice_angstrom": [[8.308, 0.0, 0.0], [0.0, 8.308, 0.0], [-0.827, 1.72, 39.001]], "species": ["Ga", "Ga", "Ga", "Ga", "Ga", "Zr", "Zr", "Zr", "Zr", "Zr", "Zr", "Zr", "Zr", "Zr", "Zr", "As", "As", "As", "As", "As", "In", "In", "In", "In", "As", "As", "As", "As", "Ga", "Ga", "Ga", "Ga", "As", "As", "As", "As", "In", "In", "In", "In", "As", "As", "As", "As", "Ga", "Ga", "Ga", "Ga", "As", "As", "As", "As", "In", "In", "In", "In", "As", "As", "As", "As", "Ga", "Ga", "Ga", "Ga", "As", "As", "As", "As", "In", "In", "In", "In", "As", "As", "As", "As", "Ga", "Ga", "Ga", "Ga", "As", "As", "As", "As", "As", "Zr", "Zr", "Zr", "Zr", "Zr", "Zr", "Zr", "Zr", "Zr", "Zr", "Ga", "Ga", "Ga", "Ga", "Ga", "Ga", "Ga", "Ga", "Ga", "Ga", "Zr", "Zr", "Zr", "Zr", "Zr", "Zr", "Zr", "Zr", "Zr", "Zr", "Ga", "Ga", "Ga", "Ga", "Ga"], "cartesian_positions_angstrom": [[5.382, 1.677, -16.068], [7.064, 6.642, -16.072], [3.737, 4.974, -16.084], [0.399, 3.344, -16.084], [2.069, 8.314, -16.048], [4.558, 7.472, -15.401], [7.888, 0.846, -15.403], [2.878, 2.495, -15.346], [1.259, 5.824, -15.343], [6.222, 4.159, -15.326], [5.39, 1.668, -13.25], [7.056, 6.654, -13.252], [3.742, 5.002, -13.286], [0.394, 3.318, -13.285], [2.069, 8.313, -13.157], [4.56, 7.493, -12.62], [7.887, 0.828, -12.621], [2.907, 2.542, -12.525], [1.23, 5.778, -12.524], [6.223, 4.161, -12.47], [6.396, 6.439, -10.354], [6.063, 1.878, -10.354], [2.051, 1.452, -10.153], [2.099, 6.86, -10.153], [4.246, 6.217, -8.746], [-0.096, 2.094, -8.745], [4.094, 2.071, -8.589], [8.364, 6.239, -8.59], [-0.026, 0.032, -7.283], [8.328, 4.133, -7.296], [4.177, -0.031, -7.282], [4.133, 4.177, -7.297], [6.23, 8.308, -5.9], [6.23, 4.154, -5.941], [2.076, 0.0, -5.93], [2.076, 4.154, -5.912], [6.231, 6.231, -4.323], [6.231, 2.077, -4.323], [2.077, 6.231, -4.323], [2.077, 2.077, -4.323], [0.0, 6.231, -2.726], [8.308, 2.077, -2.726], [4.154, 6.231, -2.726], [4.154, 2.077, -2.726], [0.0, 0.0, -1.363], [8.308, 4.154, -1.363], [4.154, 0.0, -1.363], [4.154, 4.154, -1.363], [6.231, 8.308, 0.0], [6.231, 4.154, 0.0], [2.077, 0.0, 0.0], [2.077, 4.154, 0.0], [6.231, 6.231, 1.597], [6.231, 2.077, 1.597], [2.077, 6.231, 1.597], [2.077, 2.077, 1.597], [0.0, 6.231, 3.195], [8.308, 2.077, 3.195], [4.154, 6.231, 3.195], [4.154, 2.077, 3.195], [0.0, 0.0, 4.557], [8.308, 4.154, 4.557], [4.154, 0.0, 4.557], [4.154, 4.154, 4.557], [6.239, 8.29, 5.935], [6.233, 4.15, 5.886], [2.071, -0.031, 5.908], [2.075, 4.153, 5.968], [6.32, 2.102, 7.485], [6.142, 6.181, 7.512], [2.084, 2.019, 7.515], [2.071, 6.255, 7.578], [4.221, 2.026, 9.015], [8.224, 6.205, 9.1], [0.046, 2.042, 9.214], [4.126, 6.192, 9.245], [4.878, 0.028, 10.364], [7.545, 8.25, 10.377], [8.222, 4.136, 10.597], [4.34, 4.009, 10.559], [2.062, 4.229, 12.422], [3.709, 0.9, 12.518], [0.445, 7.556, 12.538], [7.039, 2.574, 12.604], [5.413, 5.888, 12.644], [6.228, 0.071, 13.171], [4.561, 3.397, 13.251], [2.912, 6.702, 13.261], [7.878, 5.079, 13.287], [1.241, 1.74, 13.276], [2.069, 4.221, 15.289], [3.735, 0.873, 15.336], [0.408, 7.574, 15.345], [7.066, 2.571, 15.386], [5.389, 5.884, 15.414], [6.226, 0.074, 16.053], [4.547, 3.377, 16.072], [2.885, 6.702, 16.078], [7.908, 5.067, 16.081], [1.257, 1.741, 16.084], [2.07, 0.066, 17.692], [7.066, 6.728, 17.696], [3.716, 5.038, 17.695], [0.422, 3.398, 17.701], [5.388, 1.718, 17.697], [2.905, 2.548, 18.479], [7.892, 0.907, 18.464], [4.561, 7.533, 18.454], [1.238, 5.889, 18.478], [6.223, 4.222, 18.447], [2.08, 0.062, 20.539], [7.066, 6.714, 20.529], [3.724, 5.045, 20.53], [0.404, 3.393, 20.549], [5.395, 1.723, 20.539], [2.895, 2.561, 21.308], [7.898, 0.888, 21.304], [4.574, 7.531, 21.299], [1.24, 5.883, 21.309], [6.216, 4.227, 21.296]]}}], "notes_on_the_results": {"notes": ["at electron barriers under 0.17 eV the Fermi level is inside r²SCAN's own conduction band, whose electrons may hold the barrier up", "a negative interface energy may mean that the two crystals gain by reacting, or may come from where a free chemical potential was put in its range. The barrier is that of the arrangements found, and another search could give a different one", "the search could add or remove atoms at the chemical potentials given, as if from a reservoir, and the interface energy includes what that gained; had the two crystals been their only source, with pure elements left over or the alloy's proportions shifted, the same cells would give 0.04 J/m², or less if those elements reacted in turn", "along (001) this ordered alloy is a stack of pure planes, and the search tried only three of each face's four endings, so which parent compound's layer meets the contact, and a surplus of up to a plane, may come from that limit or from only a slight preference", "the calculated gap is 0.2 to 0.4 eV narrower than the measured one"]}, "run_times": ["structure search with the learned potential PET-MAD (120 atoms): 912 s on 16 vCPUs (AMD EPYC).", "r²SCAN relaxation of a contact's cell in our DFT code (120 atoms): 100 s on 16 vCPUs (AMD EPYC).", "r²SCAN single point of a contact's cell in our DFT code (120 atoms): 70 s on 32 vCPUs (AMD EPYC).", "r²SCAN single point of the bulk semiconductor in our DFT code (4 atoms): 7 s on 16 vCPUs (Intel Xeon).", "r²SCAN single points of the bulk references in our DFT code, 5 runs (1 to 8 atoms): 4 to 80 s each on 8 vCPUs (AMD EPYC, Intel Xeon).", "r²SCAN single points of the bulk references in our DFT code (2 atoms): 6 s on 16 vCPUs (AMD EPYC)."]}